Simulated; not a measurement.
{"formula": "TiCoP", "space_group": "Pnma", "property": "surface energy and work function", "of": {"face": "(2 1 0)", "termination": "P, with Ti at 0.19 Å beneath it as cut"}, "method": {"name": "r²SCAN on a slab", "program": "dft", "known_error": "In our r²SCAN tests, work functions were 0.2 eV too low on average and up to 0.7 (37 faces of 16 crystals), and five elements' mean surface energies within 21% of measurement; compounds' are untested."}, "notes": ["The slab has no spin, so any moment that Co would take up at the face is left out.", "The surface stress is rough: in our test on one face of a metal, it went from 0.8 to 1.9 N/m with the mesh and the thickness.", "The slab is bare and stoichiometric. A learned potential (PET-OMat) chose its cut and starting positions, from which r²SCAN relaxed it. A reconstruction may have been missed, and no other thickness was tried."], "structure": {"cell": {"a": 6, "b": 3.533, "c": 6.788}, "sites": [["Ti", "4c", 0.0234, 0.25, 0.179], ["Co", "4c", 0.1388, 0.25, 0.5626], ["P", "4c", 0.2678, 0.25, 0.8794]], "relaxed_in": "r²SCAN", "starting_structure": "a calculated one from the Materials Project", "slab": {"atoms": 60, "thickness_A": 11.4, "surface_cell": {"a": 6.79, "b": 9.27, "gamma": 90.0}}}, "values": {"surface_energy_J_per_m2": 2.12, "work_function_eV": 4.32, "tensile_surface_stress_averaged_over_directions_N_per_m": 2.5, "outer_atoms_move_out_from_slab_middle_A": {"P": 0.03}}, "ground_state": {"method": "r²SCAN", "program": "dft", "energy_above_hull_meV_per_atom": 0, "magnetic_order": "none"}, "notes_on_the_results": {"notes": ["The cut breaks 19.1 Ti–Co (2.67 to 2.83 Å), 12.7 Co–P (2.23 to 2.26 Å), 12.7 Ti–P (2.52 to 2.56 Å), 9.5 Ti–Ti (3.02 to 3.15 Å) and 3.2 Co–Co (2.57 Å) bonds per nm², for the two new faces together."]}, "run_times": {"this_property": ["The learned potential PET-OMat, first guess at the structure, which DFT may not use (12 atoms): 20 s on 4 vCPUs (AMD EPYC).", "The learned potential PET-OMat, screening and relaxations of candidate slabs, 3 runs (at most 112 atoms): from 34 s (1 face) to 4.2 min (13 faces) on 16 vCPUs, summing to 5.7 min.", "r²SCAN relaxation in a fixed cell, 4 runs (cell with vacuum): from 29 s (24 atoms, 66 k-points, 5 steps) to 86 s (60 atoms, 24 k-points, 5 steps) on 16 vCPUs (AMD EPYC), summing to 3.4 min.", "r²SCAN single point, 7 runs: from 18 s (12 atoms, 1,408 k-points) to 83 s (60 atoms, 48 k-points, cell with vacuum) on 16 vCPUs (AMD EPYC), summing to 4.8 min.", "Together these used 3.7 vCPU-hours.", "These runs were for 4 cuts of its faces together."]}}